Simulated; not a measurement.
{"formula": "Pd3AuSn2", "space_group": "P-3m1", "property": "relaxed structure and formation energy", "method": {"name": "r²SCAN", "program": "dft", "known_error": "On alloys and other crystals with few anions or none in our tests, it missed measured formation enthalpies by 0.05 eV per atom and volumes by 1.5% on average. Its competing phases and elements may have used any of our builds. Put on one zero, their energies agreed within 0.13 meV per atom in nine of ten, but about one magnetic run in fifty ended in another state."}, "notes": ["A learned potential took the relaxation's first steps, and DFT finished it. No distortion of lower symmetry was looked for, except any that an order of spins or orbitals brings, so the crystal may be unstable against one.", "The values with spin–orbit coupling rest on a further run, with no atom moved. All the others leave it out.", "The hull is built from a list of measured and predicted phases of these elements, in the same method. Most of those were relaxed by a learned potential and then loosely by DFT, which in a few left the potential's cell as it was.", "In our tests the cohesive energies of 22 transition metals missed by 0.4 eV per atom on average, and a compound carries its elements' errors in proportion.", "The states at the Fermi level are averaged over about 0.1 eV.", "A label such as Pd1 counts that element's sites, in the structure's order.", "The formation energy is relative to fcc Pd (ferromagnetic in r²SCAN, unlike the real metal; the moments lower that metal by about 10 meV per Pd atom), fcc Au and grey Sn.", "Our list of phases has no other structure of this formula, so none was compared.", "The relaxed crystal is itself among the listed phases, one from the Materials Project.", "r²SCAN puts grey tin, the reference for Sn, about 0.1 eV per atom too far below white tin, the metal (against the real difference in Mehl et al., arXiv:2010.07168). So a metal's formation energy can be about 0.1 eV too high for each Sn atom, as our fit to measured intermetallics also finds, with a wide scatter. That changes its energy above the hull only where elemental Sn is a competing phase."], "values": {"formation_energy_eV_per_atom": -0.387, "energy_above_hull_meV_per_atom": 46, "cohesive_energy_eV_per_atom": 4.09, "band_gap_eV": 0.0, "states_at_fermi_level_per_eV_per_atom": 0.38, "unenhanced_sommerfeld_coefficient_mJ_per_K2_per_mol_of_atoms": 0.9, "density_g_per_cm3": 12.04, "volume_Å3_per_atom": 17.33, "magnetic_order": "none", "formation_energy_with_spin_orbit_eV_per_atom": -0.38, "band_gap_with_spin_orbit_eV": 0.0, "states_at_fermi_level_with_spin_orbit_per_eV_per_atom": 0.38, "dimensions_of_bonding": 3, "is_polar": false, "nearest_neighbours_Å": {"Pd–Sn": 2.67, "Pd–Au": 2.87}, "neighbours": {"Pd1": "2 Au at 2.87 Å, 6 Sn at 2.91 Å and 6 Pd at 3.10 Å", "Pd2": "5 Sn (3 at 2.67, 1 at 2.84 and 1 at 2.89 Å), 3 Au at 2.92 Å and 3 Pd at 3.10 Å", "Au": "8 Pd (2 at 2.87 and 6 at 2.92 Å) and 6 Sn at 3.11 Å", "Sn": "8 Pd at 2.67 to 2.91 Å and 3 Au at 3.11 Å"}, "shortest_distances_of_other_pairs_Å": {"Sn–Sn": 3.6}, "lowest_mixture_of_other_formulas": [{"formula": "Pd5Sn3", "space_group": "C2/c", "share_of_atoms": 0.667, "formation_energy_eV_per_atom": -0.523, "structure_is_by_analogy": true}, {"formula": "PdSn", "space_group": "Pnma", "share_of_atoms": 0.167, "formation_energy_eV_per_atom": -0.503, "structure_is_from": "the Materials Project"}, {"formula": "Au", "share_of_atoms": 0.167}], "energy_above_that_mixture_meV_per_atom": 46}, "structure": {"cell": {"a": 4.575, "c": 5.736}, "sites": [["Pd", "1a", 0, 0, 0], ["Pd", "2d", "1/3", "2/3", 0.2827], ["Au", "1b", 0, 0, 0.5], ["Sn", "2d", "1/3", "2/3", 0.7873]], "relaxed_in": "r²SCAN", "before_relaxation": {"source": "a calculated one from the Materials Project", "space_group": "P-3m1", "cell": {"a": 4.626, "c": 5.793}, "sites": [["Pd", "1a", 0, 0, 0], ["Pd", "2d", "1/3", "2/3", 0.2762], ["Au", "1b", 0, 0, 0.5], ["Sn", "2d", "1/3", "2/3", 0.7809]]}}, "notes_on_the_results": {"notes": ["No lower state came from starting with parallel spins."]}, "run_times": {"relaxation_and_ground_state": ["The learned potential PET-MAD, first guess at the structure, which DFT may not use (6 atoms): 17 s on 4 vCPUs (AMD EPYC).", "r²SCAN single point, 5 runs (6 atoms): from 5 s (384 k-points, light settings) to 25 s (100 k-points, spin-polarised) on 4 vCPUs, summing to 71 s.", "r²SCAN relaxation, 2 runs (6 atoms): 10 s (448 k-points, 6 steps) and 15 s (972 k-points, 5 steps) on 4 vCPUs (AMD EPYC 9R45).", "r²SCAN single point with band energies (6 atoms, 525 k-points, bands at 231 k-points): 18 s on 4 vCPUs (Intel Xeon 6975P-C).", "r²SCAN single point with density of states (6 atoms, 240 k-points, 1,920-point k-mesh for the density of states): 9 s on 4 vCPUs (Intel Xeon 6975P-C).", "r²SCAN+SOC single point with density of states (6 atoms, 240 k-points, 1,920-point k-mesh for the density of states): 23 s on 4 vCPUs (AMD EPYC 9R45).", "Together these used 11 vCPU-minutes."]}}